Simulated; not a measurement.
{"formula": "Ca2SiO4", "space_group": "Pnma", "property": "point defect", "of": {"defect": "La on Ca's site", "site": ["Ca", "4c", 0.2193, 0.25, 0.4903]}, "method": {"name": "r²SCAN supercell at one k-point, searched from several starting structures in PBEsol, corrected for its size, and set against HSE06's band edges, with the energies of the states that are stable or nearly so from a larger supercell of 280 atoms", "program": "VASP 6.6.1, with our DFT code for the band edges and the permittivity, and pydefect 0.10.1 for the correction", "known_error": "Twenty donors' levels were 0.15 eV from measured ones on average, but the seven deeper than 0.1 eV were 0.4 off and the worst 1.4; formation energies were 0.5 eV off for Schottky and Frenkel pairs, nearly all in halides, and a like calculation of neutral oxygen vacancies was 0.8 eV off; those tests had no larger supercell."}, "notes": ["Only the nearest neighbours are listed, so longer bonds may be left out. An element's sites are numbered in the order in which the structure lists them. HSE06 often makes so wide a gap too narrow, by a few tenths of an eV or, in the widest, by over 2 eV, so levels may lie further from one edge or both than is given, and one just inside the true gap may be missed. The edges' error also passes into the formation energies of charged states, and of those with a shallow or localised carrier.", "The remaining notes are on the crystal's structure and ground state.", "The gap in r²SCAN is typically 20 to 30% too narrow, by our tests."], "caution": "Some of these results are doubtful; see the notes after them.", "values": {"host_band_gap_eV": 5.93, "stable_charges": [1, 0], "further_charges_may_be_stable": true, "transition_levels": [{"charges": "+1/0", "above_valence_band_eV": null, "below_conduction_band_eV": null}], "formation_energy_with_fermi_level_at_valence_band_top_eV": {"+1": -3.95, "0": null}, "formation_energy_with_fermi_level_in_mid_gap_eV": -0.99, "growth_for_these_energies": {"favours_the_defect": "most", "chemical_potentials_from_elements_at_0_K_eV": {"La": -1.67, "Ca": -1.34}, "in_equilibrium_with": ["solid CaO from the Materials Project", "solid LaSi₂ from the Materials Project", "solid CaLa₄Si₃O₁₃ from the Materials Project"]}, "unpaired_electrons": {"+1": 0, "0": 1}}, "structure": {"cell": {"a": 11.206, "b": 6.748, "c": 5.075}, "sites": [["Ca", "4a", 0, 0, 0], ["Ca", "4c", 0.2193, 0.25, 0.4903], ["Si", "4c", 0.4036, 0.25, 0.9272], ["O", "4c", 0.0391, 0.25, 0.7028], ["O", "4c", 0.4073, 0.25, 0.2475], ["O", "8d", 0.1623, 0.5555, 0.297]], "relaxed_in": "r²SCAN", "starting_structure": "a measured one from the Crystallography Open Database"}, "ground_state": {"method": "r²SCAN", "program": "our DFT code", "energy_above_hull_meV_per_atom": 0, "magnetic_order": "none"}, "notes_on_the_results": {"notes": ["Charges from +1 to −1 were calculated, in a supercell of 112 atoms whose images lie 12.2 Å apart. There, at one mean-value k-point, away from Γ, VASP relaxed 29 defect structures with PBEsol, and then, with r²SCAN, the best at each charge that the defect held. A relaxation stops, often at its first step in the second functional, once it is predicted to gain under 4 meV more in the first or 8 meV in the second, and that gain is counted. One that runs out of steps may have up to 50 meV left. The size correction (after Kumagai and Oba) uses a static permittivity of 7.2 to 8.1 by axis. Each of two sites of Ca had its own search through the charges. The numbers here are for the site Ca2, on which the defect costs least in r²SCAN, to within 0.05 eV, at a charge of 0.", "Aligned by the mean electrostatic potential, HSE06's valence-band top lies 0.79 eV below r²SCAN's, and its conduction-band bottom 0.34 eV above r²SCAN's, whose gap is 4.80 eV with the supercell's settings. Unless it is said below, a deep level stays put while those edges move, so its depth changes by that edge's shift.", "With r²SCAN, VASP also relaxed the states that are stable or nearly so in a larger supercell, of 280 atoms whose images lie 16.6 Å apart, and corrected them likewise. That changed their energies by −0.01 eV at +1 and −0.02 eV at 0 with the electron trapped. The results include those changes, while the structures, the relaxation that follows a capture and any other state's energy are the first cell's. Counting from the valence-band top, the first cell alone gave (+1/0) at 4.97 eV. Not all of that is settled.", "It isn't known whether the defect can turn negative.", "At a charge of +1, it has 6 O at 2.34 to 2.49 Å, where Ca had 6 O at 2.29 to 2.44 Å. At a charge of 0 the defect has the localised electron. 49% of its orbital is on one La, with 30% in all on two Ca nearby. The La's 6 bonds to O, of 2.34 to 2.49 Å, lengthen by between 0.01 and 0.09 Å.", "The following capture's numbers are only for information, and aren't settled, since the energy of one of its two charges isn't. At a charge of 0 the defect can capture a hole from the valence-band top, which frees 4.96 eV. The atoms then move, by 2.6 amu^½ Å in mass-weighted distance, and give 1.05 eV to phonons, so the emission peaks at 3.91 eV. Of that relaxation, 0.37 eV is the correction for the cell's size, mostly for the ions' polarisation beyond it. The motion and its forces are only those within the cell. By the forces that set off that motion, the phonons' mean energy is 58 meV, and so the Huang–Rhys factor is 18. That makes the band 0.58 eV wide at half its height in the cold, and 0.65 eV at 300 K. The two states' parabolas cross 3.6 eV up, which is the classical barrier to capture without light. Any error in HSE06's gap passes into these energies.", "Where La has a partly filled d or f shell, its levels are less sure, since r²SCAN misplaces such a shell. At a charge of −1 the extra electrons spread widely from each of the search's usual starting structures that settled in PBEsol, whose conduction band lies too low. So four distorted starting structures were relaxed again at a k-point where that band lies 0.51 eV higher. None gave a settled structure with those electrons localised in the gap. A DX centre isn't ruled out.", "The levels on the other site are only for information, and are from r²SCAN's energies in the first supercell, counted from HSE06's valence-band top. On Ca1 it costs 0.76 eV more in mid-gap, and has (+1/0) at 4.90 eV; (0/−1) at 5.88 eV.", "At a charge of 0 the electron settles on La, whose empty 4f levels r²SCAN puts too low, so that charge's energy and levels aren't settled.", "These numbers aren't settled, and are only for information. With the Fermi level at the valence-band top, the formation energy came out at 1.01 eV at a charge of 0. A localised carrier's energy is from an orbital of the distorted cell without it, and moves with its band edge from r²SCAN to HSE06. Counted from the valence-band top, the runs put the level (+1/0) at 4.96 eV.", "O₂ is taken as no richer than at 1000 K and 1 bar, and all else is at 0 K. With the Fermi level less than 3.95 eV above the valence-band top its energy is below zero, so it would form until it had pushed the Fermi level back."]}, "run_times": {"this_property": ["Our DFT code, r²SCAN single point (28 atoms, 24 k-points): 14 s on 4 vCPUs (AMD EPYC).", "Our DFT code, HSE06 single point with band energies (28 atoms, 18 k-points, bands at 8 k-points): 2.5 min on 16 vCPUs (AMD EPYC).", "Our DFT code, r²SCAN single point with band energies (28 atoms, 64 k-points, bands at 4 k-points): 24 s on 4 vCPUs (AMD EPYC).", "Our DFT code, r²SCAN DFPT Γ-point phonons, permittivity and Born charges with their ground state (28 atoms, 24 k-points, further k-points of its own for the field's response): 63 s on 16 vCPUs (AMD EPYC).", "pydefect, finite-size charge corrections, 38 runs: 2 to 5 s each on 4 vCPUs (AMD EPYC), summing to 94 s.", "Its runs, timed or not, include those on the perfect crystal, and any on an element, but not those behind its hull of competing phases."]}}